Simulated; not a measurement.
{"formula": "Mg4Rh3Au", "space_group": "R-3m", "property": "plasma frequency and Fermi velocity", "method": {"name": "r²SCAN", "program": "The DFT code and BoltzTraP2 26.3.1", "known_error": "In our tests on 28 metals, its plasma frequencies missed the measured ones by 13% in the median and were mostly too high, most of all in the magnets Fe and FeSn, at 1.7 and 2.6 times the measured."}, "notes": ["BoltzTraP2 interpolated the bands from 169 irreducible k-points. The sums over the Fermi surface are at 300 K, without spin–orbit coupling. The plasma frequency is Drude's, unscreened. All electrons are taken to have one mean free path λ, which isn't calculated. Correlations that make electrons heavier are left out."], "structure": {"cell": {"a": 4.417, "c": 21.583}, "sites": [["Mg", "6c", 0, 0, 0.1217], ["Mg", "6c", 0, 0, 0.3718], ["Rh", "3a", 0, 0, 0], ["Rh", "6c", 0, 0, 0.248], ["Au", "3b", 0, 0, 0.5]], "relaxed_in": "r²SCAN", "starting_structure": "a calculated one from the Alexandria database"}, "values": {"plasma_frequency_eV": 5.52, "rms_fermi_velocity_1e5_m_per_s": 6.8, "resistivity_times_mean_free_path_1e-16_ohm_m2": 11.9, "lowest_plasma_frequency_eV": 5.4, "highest_plasma_frequency_eV": 5.58, "resistivity_times_mean_free_path_along_best_axis_1e-16_ohm_m2": 11.9, "resistivity_times_mean_free_path_along_worst_axis_1e-16_ohm_m2": 12.0}, "ground_state": {"method": "r²SCAN", "program": "dft", "energy_above_hull_meV_per_atom": 0, "magnetic_order": "none"}, "notes_on_the_results": {"notes": ["The plasma frequency is 5.58 eV in the ab plane and 5.40 along c, with a root mean square of 5.52. On their own k-mesh, these sums have 0.38 states per eV and atom at the Fermi level.", "The resistivity times λ is 11.9 × 10⁻¹⁶ Ω m² in the ab plane and 12.0 along c, with a harmonic mean of 11.9."]}, "run_times": {"this_property": ["r²SCAN single point with band energies, 2 runs (8 atoms, 392 k-points): 16 s (bands at 88 k-points) and 20 s (bands at 169 k-points) on 4 vCPUs (AMD EPYC).", "r²SCAN single point with band energies (8 atoms, 392 k-points, bands at 320 k-points): 11 s on 16 vCPUs (AMD EPYC).", "BoltzTraP2, band interpolation and Boltzmann transport, 2 runs (8 atoms, 5 bands): 11 s (88 irreducible k-points) and 12 s (169 irreducible k-points) on 4 vCPUs (AMD EPYC).", "Together these used 6.9 vCPU-minutes."]}}